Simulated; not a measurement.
{"material": "amorphous Si₄₀H₃₀N₃₀ at 2.287 g/cm³", "family": "covalent amorphous films", "design": {"base": "Si", "second": "H", "second_percent": 30, "third": "N", "third_percent": 30, "fourth": null, "fourth_percent": 0, "packing": 91}, "nominal_atomic_percent": {"H": 30.0, "N": 30.0, "Si": 40.0}, "method": "One cell of this glass, which learned potentials quenched from the melt and DFT then relaxed. One cell's values scatter about the glass's. Springs hindered gas molecules from forming while it was hot, and where there is Si they also hinder any O from bonding to C or H. The density is an input. So fast a quench leaves far more dangling bonds than a real film has, and the composition may really crystallise or unmix. VASP then calculated the cells in r²SCAN+rVV10 at one k-point, without spin. A cell counts as relaxed if no force is over 0.15 eV/Å. A learned potential proposes how the ions follow a strain or a field, and directions in which it slides are pinned. That can leave one cell's modulus a fifth too high. The moduli are Voigt's averages, an upper bound. Neighbours are counted within 0.4 Å of the sum of their covalent radii but not across four-membered rings, and their means are over the atoms other than hydrogen. The mean bond length averages each kind of bond's median, and leaves out bonds to hydrogen. The formation energy is from the elements' crystals and molecules, whose runs had their own cutoff and k-meshes, with no correction. The electrons' responses are plain r²SCAN's. The spectrum is of independent electrons on a finer mesh, with the empty bands raised by HSE06's shift. The index is at 633 nm, from ε∞ in a finite field, with that spectrum's dispersion. A defect's absorption can pull a cell's index below √ε∞.", "check_against_measurements": {"summary": "Against measurements on deposited films, at their measured densities, this method's mean error, and its root-mean-square error in a change, were: Young's modulus 15% high and 31% (9 cases, and 4 with no value); index 31% high and 76% (10 cases, and 7 with no value); dielectric constant κ 4% low and 23% (13 cases, and 1 with no value). Over amorphous materials of all sorts, they were 1% high and 2% for 50 bond lengths, and 1% high and 13% for 53 coordination numbers. The index did no better than predicting no change. No formation energy or thermal conductivity was compared.", "properties": {"Young's modulus": {"bar": "missed, with an error in a change of 31%, against a bar of 22% and 143% for predicting no change", "least_change_taken_as_resolved": "37%"}, "dielectric constant κ": {"bar": "missed, with an error in a change of 23%, against a bar of 15% and 40% for predicting no change", "least_change_taken_as_resolved": "27%"}, "mean bond length": {"bar": "missed, with an error in a change of 2.7% among films, against a bar of 2% and 22% for predicting no change", "least_change_taken_as_resolved": "4%"}, "mean coordination number": {"bar": "missed, with an error in a change of 13% (15% among films), against a bar of 10% and 69% for predicting no change", "least_change_taken_as_resolved": "17%"}}, "failed": {"refractive index": "an error in a change of 76%, against a bar of 3.5% and 18% for predicting no change"}}, "atoms_in_the_cell": {"H": 38, "N": 38, "Si": 51}, "density_g_per_cm3": 2.287, "youngs_modulus_gpa": 115.525, "mean_coordination": 3.551, "mean_bond_length_angstrom": 1.85, "formation_energy_ev_per_atom": -0.539, "pressure_gpa": 0.341, "static_dielectric_constant": 8.276, "refractive_index": 2.292, "bulk_modulus_gpa": 75.264, "shear_modulus_gpa": 46.426, "electronic_dielectric_constant": 5.182, "hse06_gap_between_levels_at_gamma_ev": 1.202, "failures": [], "structure_from_the_learned_potential": {"cubic_cell_side_angstrom": 11.33, "positions_angstrom": {"H": [[5.064, 7.132, 7.908], [6.951, 1.488, 2.789], [4.766, 9.985, 2.67], [7.14, 5.307, 10.101], [2.953, 5.694, 1.765], [10.761, 1.514, 1.109], [0.646, 1.796, 9.616], [7.41, 8.558, 2.928], [6.29, 10.763, 1.237], [11.263, 2.911, 7.688], [9.665, 7.479, 8.068], [11.293, 2.378, 5.391], [6.022, 9.006, 7.065], [4.094, 7.407, 2.488], [3.86, 0.008, 1.2], [7.782, 8.894, 8.967], [0.039, 8.672, 0.579], [8.453, 10.389, 2.986], [1.178, 7.672, 2.588], [9.881, 7.33, 11.319], [7.873, 11.01, 9.843], [6.032, 3.193, 10.781], [9.771, 0.951, 9.945], [9.373, 1.893, 6.253], [5.739, 5.404, 8.334], [9.738, 10.752, 0.63], [3.618, 9.381, 11.147], [5.613, 1.169, 10.801], [4.137, 3.144, 8.252], [0.79, 5.405, 1.418], [7.94, 1.314, 0.138], [5.217, 0.815, 8.557], [2.091, 4.148, 8.378], [6.135, 7.444, 10.318], [7.394, 7.159, 7.805], [2.171, 10.618, 2.751], [5.743, 8.368, 1.307], [0.034, 6.558, 7.033]], "N": [[10.131, 9.485, 9.656], [5.387, 6.081, 4.368], [4.945, 1.726, 6.293], [7.685, 6.437, 0.957], [11.07, 6.567, 4.437], [1.981, 1.761, 1.603], [5.079, 5.403, 0.305], [1.515, 8.829, 4.901], [6.692, 8.418, 3.618], [7.06, 3.878, 1.738], [10.998, 10.84, 2.775], [1.09, 4.547, 5.86], [5.867, 10.924, 4.78], [0.553, 0.058, 5.575], [4.278, 8.572, 4.741], [9.503, 8.073, 2.504], [5.469, 3.357, 3.889], [2.215, 2.101, 6.687], [9.968, 9.422, 4.922], [8.238, 6.115, 4.297], [2.582, 6.334, 4.365], [3.869, 4.309, 5.919], [4.327, 2.925, 1.379], [0.209, 9.132, 7.232], [7.98, 9.078, 0.223], [6.815, 4.557, 6.093], [1.777, 11.081, 8.331], [2.947, 8.646, 7.339], [3.853, 1.15, 3.592], [1.422, 8.501, 9.699], [9.669, 4.734, 6.212], [9.739, 5.218, 2.366], [2.529, 3.55, 3.617], [2.49, 4.161, 11.028], [3.246, 10.915, 5.865], [8.314, 3.149, 4.22], [3.038, 1.394, 10.39], [0.787, 10.949, 11.092]], "Si": [[4.458, 0.548, 5.095], [10.644, 5.283, 9.567], [2.921, 2.6, 0.354], [0.248, 9.352, 10.633], [8.473, 9.672, 10.028], [10.993, 0.064, 1.084], [6.967, 4.759, 7.838], [0.749, 2.989, 6.471], [7.058, 8.024, 6.643], [0.195, 9.682, 5.605], [8.816, 7.736, 0.907], [1.926, 0.405, 6.644], [1.608, 4.828, 9.611], [6.81, 7.028, 4.619], [3.039, 9.204, 5.693], [3.334, 5.618, 0.35], [8.999, 1.618, 4.841], [7.363, 0.025, 5.588], [1.232, 7.37, 4.028], [5.381, 4.553, 5.127], [9.668, 6.571, 3.423], [1.153, 2.671, 2.881], [8.306, 4.603, 5.171], [9.838, 3.855, 11.138], [1.609, 9.319, 8.188], [6.305, 9.473, 0.507], [1.529, 0.64, 9.848], [6.343, 1.275, 7.235], [5.651, 3.813, 0.726], [8.777, 1.94, 10.416], [6.977, 2.916, 3.154], [2.497, 4.707, 4.911], [11.215, 0.819, 4.064], [8.409, 4.88, 1.291], [4.032, 7.974, 8.518], [8.718, 9.578, 6.199], [9.733, 9.683, 3.226], [4.075, 7.06, 3.916], [6.47, 6.232, 11.065], [10.04, 8.916, 8.009], [2.966, 0.426, 2.288], [7.695, 2.673, 8.491], [5.438, 9.528, 3.892], [4.528, 0.601, 9.981], [11.105, 5.658, 5.912], [11.124, 4.337, 1.726], [2.458, 7.019, 9.92], [3.772, 2.856, 6.861], [9.276, 4.483, 7.913], [4.694, 9.624, 10.141], [4.037, 2.804, 3.116]]}}, "structure_relaxed_by_dft": {"cubic_cell_side_angstrom": 11.33, "positions_angstrom": {"H": [[5.08, 7.134, 7.911], [6.967, 1.471, 2.812], [4.781, 9.984, 2.62], [7.115, 5.257, 10.125], [2.901, 5.741, 1.745], [10.704, 1.49, 1.03], [0.636, 1.797, 9.61], [7.429, 8.563, 2.929], [6.327, 10.73, 1.271], [11.251, 2.953, 7.702], [9.668, 7.48, 8.02], [11.263, 2.407, 5.397], [5.998, 9.036, 7.039], [4.108, 7.395, 2.452], [3.841, 11.315, 1.201], [7.827, 8.856, 8.939], [0.067, 8.636, 0.586], [8.436, 10.396, 2.996], [1.158, 7.694, 2.569], [9.93, 7.319, 0.039], [7.874, 10.995, 9.842], [6.01, 3.175, 10.76], [9.778, 0.92, 9.882], [9.355, 1.86, 6.3], [5.701, 5.416, 8.343], [9.767, 10.671, 0.642], [3.612, 9.305, 11.208], [5.593, 1.131, 10.865], [4.117, 3.163, 8.279], [0.808, 5.399, 1.452], [7.99, 1.306, 0.154], [5.102, 0.846, 8.607], [2.062, 4.088, 8.379], [6.134, 7.443, 10.294], [7.378, 7.155, 7.784], [2.15, 10.611, 2.78], [5.778, 8.332, 1.305], [0.073, 6.585, 7.065]], "N": [[10.146, 9.464, 9.646], [5.392, 6.09, 4.373], [4.947, 1.728, 6.303], [7.696, 6.415, 0.936], [11.072, 6.585, 4.452], [1.974, 1.76, 1.604], [5.067, 5.404, 0.314], [1.519, 8.834, 4.902], [6.692, 8.421, 3.601], [7.059, 3.868, 1.731], [10.985, 10.869, 2.779], [1.089, 4.565, 5.854], [5.867, 10.936, 4.749], [0.563, 0.071, 5.568], [4.278, 8.581, 4.704], [9.487, 8.077, 2.524], [5.477, 3.359, 3.89], [2.213, 2.114, 6.663], [9.968, 9.449, 4.931], [8.24, 6.127, 4.314], [2.585, 6.344, 4.343], [3.87, 4.31, 5.91], [4.319, 2.927, 1.385], [0.228, 9.156, 7.228], [7.991, 9.049, 0.203], [6.813, 4.569, 6.112], [1.783, 11.089, 8.322], [2.969, 8.651, 7.327], [3.836, 1.155, 3.585], [1.446, 8.485, 9.685], [9.669, 4.782, 6.254], [9.746, 5.222, 2.373], [2.524, 3.554, 3.613], [2.5, 4.152, 11.014], [3.246, 10.921, 5.858], [8.325, 3.163, 4.238], [3.038, 1.381, 10.396], [0.793, 10.931, 11.082]], "Si": [[4.454, 0.555, 5.083], [10.616, 5.374, 9.605], [2.92, 2.59, 0.352], [0.261, 9.324, 10.632], [8.481, 9.658, 10.014], [10.999, 0.048, 1.071], [6.935, 4.747, 7.882], [0.738, 3.011, 6.476], [7.055, 8.059, 6.645], [0.204, 9.695, 5.601], [8.827, 7.719, 0.912], [1.931, 0.419, 6.642], [1.579, 4.794, 9.598], [6.814, 7.043, 4.629], [3.053, 9.206, 5.68], [3.325, 5.617, 0.341], [9.019, 1.641, 4.863], [7.364, 0.043, 5.547], [1.229, 7.382, 4.013], [5.389, 4.557, 5.13], [9.669, 6.574, 3.434], [1.145, 2.684, 2.872], [8.309, 4.622, 5.204], [9.851, 3.843, 11.133], [1.631, 9.325, 8.182], [6.322, 9.452, 0.515], [1.529, 0.639, 9.844], [6.397, 1.33, 7.179], [5.643, 3.802, 0.712], [8.812, 1.921, 10.405], [6.987, 2.913, 3.155], [2.498, 4.718, 4.905], [11.231, 0.835, 4.064], [8.421, 4.863, 1.285], [4.05, 7.98, 8.52], [8.716, 9.612, 6.202], [9.724, 9.694, 3.229], [4.083, 7.06, 3.89], [6.461, 6.229, 11.059], [10.058, 8.909, 7.997], [2.944, 0.417, 2.287], [7.659, 2.679, 8.526], [5.443, 9.54, 3.855], [4.525, 0.571, 10.015], [11.117, 5.69, 5.939], [11.124, 4.341, 1.721], [2.459, 6.985, 9.876], [3.765, 2.873, 6.877], [9.251, 4.518, 7.958], [4.668, 9.596, 10.184], [4.04, 2.809, 3.118]]}}, "run_times": ["melt and quenches on learned NEPs in LAMMPS, and an anneal on PET-MAD-S 1.6, 6 runs (126 to 127 atoms): 3,906 to 7,007 s each on 4 vCPUs (AMD EPYC, Intel Xeon).", "r²SCAN+rVV10 relaxation in VASP, 6 runs (126 to 127 atoms): 265 to 2,026 s each on 16 vCPUs (AMD EPYC, Intel Xeon).", "r²SCAN response to a field in VASP, 4 runs (126 to 127 atoms): 653 to 1,407 s each on 16 vCPUs (AMD EPYC, Intel Xeon).", "r²SCAN+rVV10 force constants in VASP, 4 runs (126 to 127 atoms): 495 to 834 s each on 16 vCPUs (AMD EPYC, Intel Xeon).", "r²SCAN+rVV10 elastic constants in VASP, 6 runs (126 to 127 atoms): 649 to 1,438 s each on 16 vCPUs (AMD EPYC, Intel Xeon).", "HSE06 levels in VASP, 4 runs (126 to 127 atoms): 78 to 173 s each on 16 vCPUs (AMD EPYC).", "r²SCAN optical spectrum in VASP, 4 runs (126 to 127 atoms): 341 to 612 s each on 16 vCPUs (AMD EPYC, Intel Xeon)."]}